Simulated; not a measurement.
{"formula": "SrLaCoO4", "space_group": "I4mm", "property": "spin–orbit splittings at the band edges", "method": {"name": "r²SCAN with spin–orbit coupling", "program": "dft", "known_error": "In our tests on 11 semiconductors with no atom heavier than tellurium, r²SCAN's split-off energies were typically 5% under the measured ones (in Carrier and Wei, arXiv:cond-mat/0403409), while its gaps are usually too narrow, and its spin splittings have had only one test against measurement (Sakano et al., arXiv:1205.3005)."}, "notes": ["The bands, and so the gap, were made self-consistent with spin–orbit coupling, with no atom moved.", "Coordinates of k are in the reciprocal axes of the conventional cell.", "The remaining notes are on the crystal's structure and ground state.", "In a compound of low-spin Fe, Co or Ni without moments, the gap in r²SCAN+U can be too wide as well as too narrow."], "structure": {"cell": {"a": 3.801, "c": 12.308}, "sites": [["Sr", "2a", 0, 0, 0], ["La", "2a", 0, 0, 0.2797], ["Co", "2a", 0, 0, 0.6352], ["O", "2a", 0, 0, 0.4755], ["O", "2a", 0, 0, 0.7988], ["O", "4b", 0, 0.5, 0.1455]], "relaxed_in": "r²SCAN+U (U = 2.3 eV on Co)", "starting_structure": "a calculated one from the Materials Project"}, "values": {"r²SCAN_gap_without_the_coupling_eV": 0.4, "r²SCAN_gap_with_the_coupling_eV": 0.39, "valence_top_at": "near k = (0.49, 0.46, 0.5)", "conduction_bottom_at": "Γ", "valence_spin_splitting_meV": 11, "conduction_spin_splitting_meV": 0, "conduction_spin_splitting_coefficient_α_eV_Å": "under 0.05"}, "ground_state": {"method": "r²SCAN+U", "program": "dft", "energy_above_hull_meV_per_atom": 6, "magnetic_order": "none"}, "notes_on_the_results": {"notes": ["Without the coupling, the valence edge at the zone-boundary point k = (0.5, 0.5, 0.5) has three levels within 96 meV. With it, the second pair of levels there lies 92 meV lower than the first, and the third 118 meV lower. The closest fit to one threefold level has a split-off energy of 48 meV, with the reverse of the coupling's sign in p orbitals. That doesn't count as a value, since unrelated levels can fit so small an energy by chance.", "Without the coupling, the conduction edge isn't a threefold level that lies clear of the other bands, so it gets no split-off energy.", "Spins at the valence edge: the band's two branches lie 11 meV apart. The edge is a valley away from the k-points at which time reversal makes them meet, so it has no linear coefficient. Of such points the band comes nearest to the edge at the zone-boundary point k = (0.5, 0.5, 0), 27 meV lower, near which its branches part by 2αk, with α of 0.17 eV Å along [1 −1 0], 0.08 along [1 1 0], and next to nothing at right angles to both.", "Spins at the conduction edge: the band's two branches lie within 1 meV of each other. Near Γ they have no splitting that is linear in k, or one with a coefficient under 0.05 eV Å. The fit gives about 0.048, which is too small to be resolved here.", "The remaining notes are on the crystal's structure and ground state.", "The crystal lies 6 meV per atom above another structure of this formula, one from our own calculations in space group C2/m."]}, "run_times": {"this_property": ["r²SCAN single point, 2 runs (7 atoms): 7 s (100 k-points) and 10 s (400 k-points) on 4 vCPUs (AMD EPYC).", "r²SCAN single point with band energies, 2 runs (7 atoms, 243 k-points): 9 s (bands at 18 k-points) and 15 s (bands at 128 k-points) on 4 vCPUs (AMD EPYC).", "r²SCAN+SOC single point with band energies (7 atoms, 147 k-points, with a search for the band edges over many further k-points): 14 s on 16 vCPUs (AMD EPYC).", "Together these used 6.5 vCPU-minutes."]}}